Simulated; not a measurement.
{"formula": "Cs2Hg3S4", "space_group": "Ibam", "property": "relaxed structure and ground state", "method": {"name": "r²SCAN+D3", "program": "dft", "in_general": "The crystal is relaxed with density functional theory in a plane-wave PAW code, using r²SCAN+D3, with spin. That is r²SCAN, a meta-GGA functional, with the D3(BJ) correction for dispersion forces. DFT starts from a learned potential's guess (PET-MAD or PET-OMat) where that lies near the starting structure, and from the starting structure too where the guess goes far. A few collinear magnetic orders are tried wherever a moment survives, and the relaxation keeps the starting symmetry unless such an order lowers it. All this is at 0 K, for perfectly ordered crystals, without zero-point energy, spin–orbit coupling or a Hubbard U. D3 adds an attraction between pairs of atoms, whose strength goes by their elements and their numbers of neighbours. It is used with Becke–Johnson damping and without its three-body term. D4 has one, but its pair terms differ too, since they depend on charges and have other fitted numbers. In the binding between layers, chains or molecules, that difference outweighed the triples in about half of 38 crystals that we compared. For some elements the pairs' strength can change abruptly with the number of neighbours, which put steps of up to 75 meV per atom in the energies of their measured crystals as we scaled the cells. Such steps turned up with Cr, Mn, Fe, Co, Ni, Ge, Mo, Tc, Ru, Pd, In, Sn, W, Re, Tl and Pb, though seldom with some of them."}, "values": {"volume_Å3_per_atom": 29.28, "density_g_per_cm3": 6.27, "formation_energy_eV_per_atom": -0.748, "band_gap_eV": 2.3, "least_direct_gap_eV": 2.31, "magnetic_order": "none"}, "structure": {"cell": {"a": 6.274, "b": 11.653, "c": 14.419}, "sites": [["Cs", "8j", 0.2414, 0.3795, 0], ["Hg", "4a", 0, 0, 0.25], ["Hg", "8g", 0, 0.3437, 0.25], ["S", "16k", 0.2221, 0.1322, 0.1419]], "relaxed_in": "r²SCAN+D3", "starting_structure": "a measured one from the Crystallography Open Database", "before_relaxation": {"space_group": "Ibam", "cell": {"a": 6.278, "b": 11.601, "c": 14.431}, "sites": [["Cs", "8j", 0.2418, 0.3788, 0], ["Hg", "4a", 0, 0, 0.25], ["Hg", "8g", 0, 0.3402, 0.25], ["S", "16k", 0.2205, 0.1316, 0.143]]}}, "measured": ["Measured at 293 K: a = 6.278 Å, b = 11.601 Å and c = 14.431 Å (Islam et al., Chemistry of Materials, 2014; COD 4002165). The relaxed volume is 0.3% larger. In the measured cell, the relaxed fractional coordinates put every atom within 0.05 Å of its measured place."], "notes_on_the_results": {"notes": ["Relaxed Cs₂Hg₃S₄: space group Ibam, 18 atoms in the primitive cell, 29.28 Å³ per atom, 6.27 g/cm³", "Neighbours: Cs has 8 S at 3.54 to 3.85 Å [CsS₈ cube]. Hg1 has 4 S at 2.60 Å [HgS₄ tetrahedron, angles 106 to 115°]. Hg2 has 4 S (2 at 2.36 and 2 at 3.23 Å, the nearest two 166° apart) [HgS₄, with angles of 81, 95 and 166°]. S has 3 Hg (1 at 2.36, 1 at 2.60 and 1 at 3.23 Å, the nearest two 94° apart) and 4 Cs at 3.54 to 3.85 Å. The shortest Hg–Hg distance is 3.63 Å and Cs–Hg 3.93 Å.", "Formation energy: −0.748 eV per atom, from bcc Cs (space group Im-3m), solid Hg (space group R-3m) and orthorhombic S₈ (space group Fddd).", "Magnetism: no moments survive from a start with parallel spins.", "Band gap (r²SCAN+D3): 2.30 eV, indirect, from a point near k = (0.2, 0, 0) to Γ. At their nearest, the two edges' k-points lie 0.20 Å⁻¹ apart. The least direct gap is 2.31 eV, at Γ. Here k is in the reciprocal axes of the conventional cell."]}, "run_times": {"this_calculation": ["r²SCAN+D3 single point, 2 runs (18 atoms): 24 s (80 k-points) and 41 s (24 k-points, spin-polarised) on 4 vCPUs (AMD EPYC).", "r²SCAN+D3 relaxation (18 atoms, 24 k-points, 5 steps): 9 s on 16 vCPUs (AMD EPYC).", "r²SCAN+D3 single point with band energies, 2 runs (18 atoms, 24 k-points): 5 s (bands at 19 k-points) and 11 s (bands at 59 k-points) on 16 vCPUs.", "s-dftd3, D3 dispersion energies at several volumes (18 atoms): 1 s on 4 vCPUs (AMD EPYC).", "Together these used 11 vCPU-minutes."]}}